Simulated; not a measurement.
{"formula": "CdCr2S4", "space_group": "Fd-3m", "property": "a calculation that gave no result", "of": "relaxed structure and ground state", "method": {"name": "r²SCAN-L", "program": "VASP 6.6.1", "in_general": "The crystal is relaxed with density functional theory in VASP, a plane-wave PAW code, using r²SCAN-L, a meta-GGA functional that takes the density's Laplacian in place of the orbitals' kinetic energy, with spin. DFT starts from a learned potential's guess (PET-MAD or PET-OMat) where that lies near the starting structure, and from the starting structure too where the guess goes far. A few collinear magnetic orders are tried wherever a moment survives, and the relaxation keeps the starting symmetry unless such an order lowers it. All this is at 0 K, for perfectly ordered crystals, without zero-point energy, spin–orbit coupling, a Hubbard U or long-range dispersion forces. VASP gives the energies, forces and stresses, and our own optimiser moves the atoms and the cell, with the stress corrected for the finite cutoff. With moments it converges badly in VASP at these settings. In our tests on 16 small magnets a tenth of its runs failed, and only four crystals had a result after four or more hours on 16 CPUs. Four elements that it doesn't take here converged in it to energies that seem too low by over 0.1 eV per atom, and a compound could do the same."}, "notes": ["Its times may leave out other runs that it had begun."], "structure": {"relaxed_in": null, "starting_structure": "a measured one from the Crystallography Open Database", "before_relaxation": {"space_group": "Fd-3m", "origin_choice": 2, "cell": {"a": 10.217}, "sites": [["Cd", "8a", 0.125, 0.125, 0.125], ["Cr", "16d", 0.5, 0.5, 0.5], ["S", "32e", 0.2643, 0.2643, 0.2643]]}}, "notes_on_the_results": {"notes": ["The electrons settled in another state when the bands were calculated."]}, "run_times": {"this_calculation": ["VASP, r²SCAN-L single point, 9 runs: from 2.3 min (14 atoms, 16 k-points, light settings) to 95 min (14 atoms, 4×4×4 k-mesh, spin-polarised) on 4 vCPUs, summing to 3.5 h.", "VASP, r²SCAN-L single point, 3 runs (28 atoms, 32 k-points, spin-polarised): 51 to 53 min each on 16 vCPUs, summing to 2.6 h.", "The learned potential PET-OMat, finite-difference Hessian to precondition DFT's relaxation, 3 runs: from 7 s (14 atoms) to 12 s (28 atoms) on 4 vCPUs (Intel Xeon), summing to 30 s.", "VASP, r²SCAN-L relaxation, 4 runs (spin-polarised): from 36 min to 54 min (both of those: 28 atoms, 16 k-points, 3 steps) on 16 vCPUs, summing to 3.1 h.", "VASP, r²SCAN-L single point with band energies, 3 runs (14 atoms, 4×4×4 k-mesh, bands at 39 k-points, spin-polarised): 6.5 to 10 min each on 16 vCPUs, summing to 26 min.", "Together these used 111 vCPU-hours."]}}